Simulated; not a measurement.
{"formula": "In4GaSn2", "space_group": "R-3m", "property": "electric field gradients and quadrupole couplings", "method": {"name": "r²SCAN", "program": "dft", "known_error": "In our tests on 74 crystals, 83 quadrupole couplings of various elements lay typically 10% from the measured ones, and within 25% four times in five, though small ones can be far off."}, "notes": ["The gradients are for atoms at rest. Vzz is the tensor's principal value of largest size. A coupling is the size of eQVzz/h, for the isotope's tabulated quadrupole moment Q (Stone, IAEA, INDC(NDS)-0833, 2021). A site's number counts its element's sites in the structure's order.", "Spin–orbit coupling is left out, which can move the gradients at and beside In and Sn. In our tests it moved some heavy elements' by next to nothing, and Bi's in Bi₂Se₃ by over half.", "The remaining notes are on the crystal's structure and ground state.", "r²SCAN puts grey tin, the reference for Sn, about 0.1 eV per atom too far below white tin, the metal (against the real difference in Mehl et al., arXiv:2010.07168). So a metal's formation energy can be about 0.1 eV too high for each Sn atom, as our fit to measured intermetallics also finds, with a wide scatter. That changes its energy above the hull only where elemental Sn is a competing phase."], "caution": "Some of these results are doubtful; see the notes after them.", "values": {"sites": {"In1": {"Vzz_1e21_V_per_m2": 2.97, "asymmetry": 0.0, "isotope": "115In", "quadrupole_coupling_size_MHz": 55.4, "highest_NQR_line_MHz": 9.24}, "In2": {"Vzz_1e21_V_per_m2": 6.31, "asymmetry": 0.0, "isotope": "115In", "quadrupole_coupling_size_MHz": 118, "highest_NQR_line_MHz": 19.6}, "Ga": {"Vzz_1e21_V_per_m2": 6.46, "asymmetry": 0.0, "Vzz_axis": "along c", "isotope": "69Ga", "quadrupole_coupling_size_MHz": 26.7, "highest_NQR_line_MHz": 13.4}, "Sn": {"Vzz_1e21_V_per_m2": 6.61, "asymmetry": 0.0}}}, "structure": {"cell": {"a": 4.55, "c": 31.953}, "sites": [["In", "6c", 0, 0, 0.1394], ["In", "6c", 0, 0, 0.374], ["Ga", "3a", 0, 0, 0], ["Sn", "6c", 0, 0, 0.2403]], "relaxed_in": "r²SCAN", "starting_structure": "a calculated one from the Alexandria database"}, "ground_state": {"method": "r²SCAN", "program": "dft", "energy_above_hull_meV_per_atom": 75, "magnetic_order": "none"}, "notes_on_the_results": {"notes": ["By Löwdin's projections, Ga's p orbital along the axis of Vzz holds 0.52 electrons, and the two across it 0.68 each on average. These counts move charge from anions to cations, so they compare only between sites with like neighbours, and to about 0.03 electron. In our tests an imbalance of under 0.2 electron followed the gradient poorly.", "At In1, In2 and Sn, a coarser mesh of k-points may change the gradient by up to a quarter, or by 0.04 × 10²¹ V/m² where it is small.", "The remaining notes are on the crystal's structure and ground state.", "The crystal's relaxation moved far from the starting structure."]}, "run_times": {"this_property": ["r²SCAN single point with electric field gradients (7 atoms, 2,700 k-points): 16 s on 16 vCPUs (AMD EPYC).", "r²SCAN single point with electric field gradients (7 atoms, 1,058 k-points): 30 s on 4 vCPUs (AMD EPYC).", "r²SCAN single point (7 atoms, 578 k-points): 22 s on 4 vCPUs (AMD EPYC).", "Together these used 7.7 vCPU-minutes."]}}